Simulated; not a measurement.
{"material": "amorphous SiO₂/largely crystalline HfO₂ with an oxide layer of 50% Gd and 50% La", "family": "dipole layers between amorphous silica and largely crystalline hafnia", "design": {"dopant": "La", "codopant": "Gd", "share": 50}, "added_cations_1e14_per_cm2": {"Gd": 3.63, "La": 3.63}, "method": "Learned potentials made this structure. NEP89 quenched the two films, and PET-MAD relaxed them, and then, with every mass set to 25 u, melted the middle of the stack at 5000 K, held it at 3200 K for 4.5 ps, cooled it to 1400 K in 9 ps and then to 100 K, and relaxed it. r²SCAN in VASP at 420 eV (PAW, Γ point, dipole correction) then relaxed it for up to 12 steps, towards 0.12 eV/Å. Atoms tagged 0 stayed where the potentials put them, and those tagged 2 moved as one body. A threshold shift is the vacuum step of a blank, which is the same stack with a layer of HfO₂, less this stack's. The learned potential is poor for open 4f shells, so it melted Y in place of Gd, and only the DFT relaxation tells the two apart. There Gd is trivalent, with its 4f electrons held in the core, so their levels are left out of the gap. Our DFT code has no PAW file of Eu, Gd or Yb with 4f in the core, so VASP calculated these cells. The undoped ones are our DFT code's.", "check_against_measurements": "This method missed its check: for six elements, differences between mean shifts were 0.32 V off, where 0.25 was allowed and predicting no change gives 0.44. That supports a large change's direction, and not its size. The other quantities are unchecked. Measured with Gd alone, in other stacks: about −0.35 V from a cap of unknown dose, though +0.11 V without the gate's silicon overlayer (Caraveo-Frescas et al., Applied Physics Letters, 2012).", "limits": "There is no silicon channel, gate metal or fixed charge, and the layer was put at the interface by hand. The potentials have no explicit long-range electrostatics. PET-MAD's energies favour large dipoles more than r²SCAN's do, so it probably exaggerates differences between layers. The slab's free faces can set its gap. The melt's height is fixed by an assumed volume for each oxide, which the added thickness mostly repeats.", "note": "This is one small glass. Its step scatters from glass to glass by 0.6 to 1.2 V, depending on the layer, so only the mean of many is a prediction. A state's shares are of its weight inside VASP's PAW spheres, and another division would give other shares.", "zero_of_the_shifts": "The blank only adds HfO₂ to HfO₂, which should shift nothing, yet its vacuum step lies 0.26 ± 0.05 V from that of the stack with no layer, for an unknown cause. So the zero of these shifts is unsure by about that much, and those from the blank were mostly more negative than the measured ones.", "threshold_shift_of_all_cells_V": {"mean": -0.617, "standard_error": 0.077, "cells": 128, "mean_from_the_stack_with_no_layer": -0.352}, "r2SCAN": {"vacuum_step_hafnia_less_silica_eV": -1.413, "slab_gap_eV": 3.845, "highest_filled_state_shares": {"O": 0.92, "Si": 0.0, "Hf": 0.05, "La": 0.02, "Gd": 0.01}, "lowest_empty_state_shares": {"O": 0.17, "Si": 0.01, "Hf": 0.13, "La": 0.56, "Gd": 0.14}, "threshold_shift_V": -0.282, "largest_force_left_eV_per_angstrom": 0.226, "dopants": {"Gd": {"effective_coordination_number": 5.03, "oxygen_bond_angstrom": 2.258, "share_of_its_oxygens_on_Si": 0.43, "share_of_its_oxygens_on_Hf": 0.57}, "La": {"effective_coordination_number": 5.48, "oxygen_bond_angstrom": 2.44, "share_of_its_oxygens_on_Si": 0.35, "share_of_its_oxygens_on_Hf": 0.7}}, "Si_O_Si_bridges": 42, "oxygens_on_one_Si": 12, "O_O_bonds": 0}, "structure_from_the_learned_potentials": {"cell_angstrom": [10.5, 10.5, 30.0], "elements": "O O O O O Si Si O O O O O O O Si O O Si O O O Si Si Si Si O O Si O O O Si O Si O O O O O O O Si O O O Si O Si O O Si Si O O Si O Si O O Si Si O O O Si O Si O O Si O Si O O O O Hf Hf O Hf Hf O O O O O O O O Hf O O Hf Hf O Hf O Hf Hf O O O Hf O Hf Hf O Hf O Hf O O O O Hf O Hf Hf O Hf O Hf O Hf O O O O O O O O O O O O O O O Hf Hf Hf O O O O O La O O La O O O La Gd O O O Gd Gd O Gd La", "tags": "00010000110000011110000101110100111110010010011010111110110100111001111021121221221111122221212221111121122211212212122211121112221211222121211211111111111111111111", "positions_angstrom": [[8.595, 2.858, 5.495], [7.49, 2.323, 7.805], [4.572, 2.184, 8.09], [3.508, 4.762, 10.046], [8.938, 7.068, 8.747], [7.246, 3.088, 6.396], [4.482, 1.883, 6.5], [7.182, 4.684, 6.679], [1.279, 1.406, 13.387], [5.126, 0.07, 9.585], [0.291, 10.341, 8.16], [3.583, 8.041, 6.043], [9.866, 8.601, 6.454], [5.073, 6.066, 6.608], [10.054, 2.414, 6.097], [10.236, 4.563, 11.776], [1.707, 5.92, 12.781], [4.468, 1.586, 9.585], [3.698, 5.578, 14.464], [5.875, 2.416, 5.816], [7.478, 7.368, 6.645], [3.532, 6.531, 6.647], [8.811, 2.454, 8.728], [5.093, 9.448, 14.11], [6.568, 6.095, 7.182], [8.724, 3.586, 9.838], [2.974, 0.929, 10.023], [2.603, 4.752, 13.561], [2.935, 6.519, 8.168], [3.19, 3.732, 12.446], [10.207, 0.818, 5.759], [3.209, 9.513, 6.631], [5.368, 5.028, 11.975], [10.06, 8.806, 11.917], [0.775, 9.14, 12.917], [6.023, 2.224, 16.764], [8.963, 1.121, 9.634], [2.65, 5.409, 5.834], [6.499, 6.269, 8.803], [4.903, 2.664, 10.699], [4.184, 0.282, 6.256], [2.167, 3.931, 6.375], [1.166, 5.851, 10.04], [8.343, 9.506, 8.272], [10.048, 2.59, 7.707], [7.673, 6.788, 9.804], [8.049, 3.51, 12.521], [9.527, 10.202, 9.17], [8.01, 5.686, 10.912], [0.786, 3.398, 5.671], [4.306, 4.09, 11.275], [6.617, 1.134, 15.651], [10.209, 9.46, 10.44], [3.193, 8.973, 10.896], [0.598, 5.9, 11.551], [2.064, 4.099, 8.009], [3.618, 9.848, 9.67], [5.353, 0.375, 14.893], [1.741, 9.798, 6.035], [8.712, 4.295, 11.279], [8.673, 8.107, 7.478], [3.147, 9.31, 8.233], [10.161, 7.188, 11.745], [5.956, 9.398, 12.714], [7.25, 8.492, 12.248], [3.262, 2.797, 5.97], [2.335, 5.307, 9.08], [7.192, 8.095, 10.648], [5.559, 8.139, 14.988], [8.099, 3.397, 14.161], [8.636, 9.327, 12.469], [0.245, 10.005, 6.57], [3.895, 2.708, 24.438], [5.003, 2.763, 20.713], [10.045, 4.746, 18.491], [1.453, 2.707, 24.499], [8.97, 0.721, 20.417], [2.602, 4.456, 24.073], [9.102, 7.956, 22.484], [9.772, 9.696, 17.096], [0.014, 6.206, 22.974], [9.143, 9.711, 24.434], [2.372, 2.818, 20.518], [10.333, 6.286, 20.785], [5.648, 7.826, 19.352], [5.054, 5.953, 20.792], [1.282, 9.27, 16.506], [9.142, 2.71, 24.437], [6.701, 2.708, 24.491], [2.601, 0.956, 24.072], [6.382, 0.959, 22.673], [4.92, 4.431, 18.561], [7.848, 4.458, 24.066], [6.04, 2.629, 18.796], [1.453, 9.704, 24.497], [0.016, 2.708, 22.968], [9.105, 0.964, 22.481], [3.532, 4.458, 20.251], [3.534, 1.159, 20.455], [10.265, 9.696, 20.913], [9.588, 3.484, 14.828], [2.152, 0.494, 19.232], [2.602, 7.955, 24.074], [10.219, 8.088, 18.592], [3.916, 7.752, 20.361], [5.264, 6.208, 22.964], [6.378, 4.459, 22.675], [7.849, 7.957, 24.066], [10.18, 0.832, 16.016], [0.705, 2.151, 15.014], [3.854, 0.959, 22.487], [2.575, 6.197, 20.442], [6.702, 6.209, 24.49], [3.895, 9.711, 24.444], [9.076, 8.114, 20.243], [3.853, 7.962, 22.487], [6.34, 5.936, 19.068], [7.851, 0.959, 24.064], [1.13, 0.957, 22.683], [0.017, 9.706, 22.968], [7.907, 6.394, 20.186], [9.138, 4.675, 20.278], [2.382, 4.446, 18.395], [5.264, 2.708, 22.965], [0.899, 6.324, 16.356], [7.415, 4.072, 19.28], [2.89, 8.18, 18.725], [1.128, 4.459, 22.687], [1.455, 6.206, 24.505], [3.898, 6.208, 24.441], [9.858, 2.699, 20.655], [6.703, 9.709, 24.492], [7.674, 9.598, 20.742], [7.579, 10.449, 16.195], [9.1, 4.464, 22.482], [3.851, 4.462, 22.484], [9.143, 6.207, 24.446], [7.257, 1.211, 19.412], [1.13, 7.952, 22.685], [6.196, 9.863, 19.256], [5.264, 9.709, 22.969], [6.914, 8.455, 16.57], [9.846, 0.585, 18.643], [6.38, 7.959, 22.675], [4.679, 9.759, 20.778], [8.909, 8.092, 15.992], [7.324, 4.666, 14.827], [9.182, 5.715, 16.345], [7.871, 8.969, 18.347], [1.841, 3.934, 14.71], [3.494, 3.93, 16.508], [6.894, 6.457, 17.186], [4.694, 1.019, 18.803], [7.368, 7.201, 13.154], [0.862, 2.434, 18.633], [1.223, 6.517, 18.668], [5.326, 9.448, 17.426], [7.364, 2.007, 14.511], [3.482, 9.388, 13.905], [3.098, 10.05, 17.549], [5.876, 5.951, 13.821], [2.187, 2.064, 16.586], [2.388, 10.481, 12.3], [1.64, 7.833, 14.821]]}, "structure_after_r2SCAN": {"cell_angstrom": [10.5, 10.5, 30.0], "elements": "O O O O O Si Si O O O O O O O Si O O Si O O O Si Si Si Si O O Si O O O Si O Si O O O O O O O Si O O O Si O Si O O Si Si O O Si O Si O O Si Si O O O Si O Si O O Si O Si O O O O Hf Hf O Hf Hf O O O O O O O O Hf O O Hf Hf O Hf O Hf Hf O O O Hf O Hf Hf O Hf O Hf O O O O Hf O Hf Hf O Hf O Hf O Hf O O O O O O O O O O O O O O O Hf Hf Hf O O O O O La O O La O O O La Gd O O O Gd Gd O Gd La", "tags": "00010000110000011110000101110100111110010010011010111110110100111001111021121221221111122221212221111121122211212212122211121112221211222121211211111111111111111111", "positions_angstrom": [[8.595, 2.858, 5.495], [7.49, 2.323, 7.805], [4.572, 2.184, 8.09], [3.511, 4.778, 10.036], [8.938, 7.068, 8.747], [7.246, 3.088, 6.396], [4.482, 1.883, 6.5], [7.182, 4.684, 6.679], [1.123, 1.367, 13.361], [5.147, 0.054, 9.57], [0.291, 10.341, 8.16], [3.583, 8.041, 6.043], [9.866, 8.601, 6.454], [5.073, 6.066, 6.608], [10.054, 2.414, 6.097], [10.186, 4.579, 11.755], [1.668, 5.968, 12.627], [4.492, 1.569, 9.577], [3.549, 5.691, 14.336], [5.875, 2.416, 5.816], [7.478, 7.368, 6.645], [3.532, 6.531, 6.647], [8.811, 2.454, 8.728], [5.065, 9.466, 14.074], [6.568, 6.095, 7.182], [8.713, 3.611, 9.805], [2.996, 0.917, 10.014], [2.532, 4.792, 13.4], [2.935, 6.519, 8.168], [3.181, 3.725, 12.372], [10.207, 0.818, 5.759], [3.209, 9.513, 6.631], [5.375, 5.026, 11.953], [10.023, 8.81, 11.9], [0.761, 9.089, 12.887], [6.176, 2.129, 16.751], [8.966, 1.125, 9.632], [2.65, 5.409, 5.834], [6.499, 6.269, 8.803], [4.926, 2.658, 10.682], [4.184, 0.282, 6.256], [2.167, 3.931, 6.375], [1.107, 5.829, 9.966], [8.343, 9.506, 8.272], [10.048, 2.59, 7.707], [7.667, 6.796, 9.802], [7.999, 3.503, 12.484], [9.527, 10.202, 9.17], [7.969, 5.684, 10.905], [0.786, 3.398, 5.671], [4.33, 4.087, 11.236], [6.688, 1.087, 15.599], [10.222, 9.506, 10.453], [3.219, 8.95, 10.897], [0.516, 5.922, 11.459], [2.064, 4.099, 8.009], [3.643, 9.825, 9.67], [5.415, 0.371, 14.832], [1.741, 9.798, 6.035], [8.668, 4.292, 11.254], [8.673, 8.107, 7.478], [3.147, 9.31, 8.233], [10.076, 7.205, 11.648], [5.899, 9.376, 12.664], [7.221, 8.5, 12.227], [3.262, 2.797, 5.97], [2.335, 5.307, 9.08], [7.192, 8.114, 10.625], [5.487, 8.136, 14.935], [8.06, 3.385, 14.115], [8.604, 9.342, 12.458], [0.245, 10.005, 6.57], [3.644, 2.729, 24.324], [4.773, 2.784, 20.617], [9.774, 4.776, 18.372], [1.203, 2.728, 24.384], [8.725, 0.754, 20.329], [2.352, 4.478, 23.959], [8.852, 7.978, 22.37], [9.639, 9.74, 17.015], [-0.236, 6.227, 22.86], [8.893, 9.733, 24.32], [2.172, 2.799, 20.45], [10.102, 6.306, 20.678], [5.455, 7.837, 19.224], [4.863, 5.97, 20.688], [1.124, 9.261, 16.365], [8.892, 2.732, 24.322], [6.451, 2.73, 24.377], [2.351, 0.978, 23.958], [6.132, 0.98, 22.559], [4.673, 4.446, 18.455], [7.598, 4.48, 23.951], [5.83, 2.652, 18.661], [1.202, 9.726, 24.383], [-0.235, 2.73, 22.854], [8.855, 0.986, 22.366], [3.303, 4.471, 20.207], [3.343, 1.186, 20.344], [10.019, 9.717, 20.82], [9.541, 3.544, 14.781], [1.982, 0.505, 19.101], [2.351, 7.977, 23.96], [10.036, 8.175, 18.509], [3.749, 7.782, 20.258], [5.014, 6.23, 22.85], [6.128, 4.48, 22.56], [7.599, 7.979, 23.952], [10.157, 0.977, 16.106], [0.623, 2.216, 14.955], [3.604, 0.98, 22.372], [2.412, 6.265, 20.435], [6.452, 6.23, 24.376], [3.645, 9.732, 24.33], [8.834, 8.158, 20.128], [3.603, 7.984, 22.373], [6.126, 5.935, 18.976], [7.601, 0.98, 23.95], [0.88, 0.979, 22.568], [-0.233, 9.728, 22.853], [7.703, 6.418, 20.048], [8.9, 4.695, 20.165], [2.065, 4.507, 18.525], [5.014, 2.73, 22.851], [1.044, 6.174, 16.322], [7.168, 4.087, 19.236], [2.753, 8.217, 18.615], [0.878, 4.48, 22.573], [1.204, 6.227, 24.39], [3.647, 6.23, 24.326], [9.623, 2.721, 20.547], [6.452, 9.731, 24.378], [7.446, 9.622, 20.657], [7.637, 10.362, 16.103], [8.849, 4.486, 22.367], [3.6, 4.484, 22.37], [8.893, 6.229, 24.331], [7.012, 1.247, 19.377], [0.88, 7.974, 22.571], [6.007, 9.893, 19.167], [5.013, 9.731, 22.854], [6.824, 8.408, 16.545], [9.605, 0.562, 18.581], [6.13, 7.981, 22.561], [4.482, 9.785, 20.665], [8.805, 8.015, 15.991], [7.263, 4.622, 14.806], [9.101, 5.702, 16.277], [7.685, 8.948, 18.312], [1.682, 3.984, 14.48], [2.968, 4.42, 16.498], [6.727, 6.434, 17.092], [4.504, 1.05, 18.683], [7.348, 7.203, 13.13], [0.642, 2.392, 18.532], [1.03, 6.592, 18.705], [5.244, 9.504, 17.306], [7.429, 1.948, 14.446], [3.442, 9.474, 13.929], [2.975, 10.122, 17.398], [5.83, 5.954, 13.829], [2.055, 2.292, 16.51], [2.339, 10.522, 12.262], [1.651, 7.815, 14.76]]}, "run_times": ["melt and quench of 2 cells with the learned potential PET-MAD, 64 runs (164 atoms): 2,233 to 5,214 s each on 4 vCPUs (AMD EPYC, Intel Xeon).", "r²SCAN relaxation in VASP, 128 runs (164 atoms): 1,324 to 6,794 s each on 16 vCPUs (AMD EPYC, Intel Xeon).", "HSE06 single point in VASP, 4 runs (164 atoms): 1,535 to 2,508 s each on 16 vCPUs (AMD EPYC)."]}